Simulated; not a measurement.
{"formula": "SrSe", "space_group": "Fm-3m", "property": "relaxed structure and ground state", "method": {"name": "AM05", "program": "VASP 6.6.1", "in_general": "The crystal is relaxed with density functional theory in VASP, a plane-wave PAW code, using AM05, a GGA functional, with spin. DFT starts from a learned potential's guess (PET-MAD or PET-OMat) where that lies near the starting structure, and from the starting structure too where the guess goes far. A few collinear magnetic orders are tried wherever a moment survives, and the relaxation keeps the starting symmetry unless such an order lowers it. All this is at 0 K, for perfectly ordered crystals, without zero-point energy, spin–orbit coupling, a Hubbard U or long-range dispersion forces. VASP gives the energies, forces and stresses, and our own optimiser moves the atoms and the cell, with the stress corrected for the finite cutoff."}, "structure": {"cell": {"a": 6.228}, "sites": [["Sr", "4a", 0, 0, 0], ["Se", "4b", 0.5, 0.5, 0.5]], "relaxed_in": "AM05", "starting_structure": "a measured one from the Crystallography Open Database", "before_relaxation": {"space_group": "Fm-3m", "cell": {"a": 6.23}, "sites": [["Sr", "4a", 0, 0, 0], ["Se", "4b", 0.5, 0.5, 0.5]]}}, "values": {"volume_Å3_per_atom": 30.2, "density_g_per_cm3": 4.58, "formation_energy_eV_per_atom": -2.037, "band_gap_eV": 2.14, "least_direct_gap_eV": 2.72, "magnetic_order": "none"}, "measured": ["Measured at an unlisted temperature: a = 6.230 Å (Wyckoff, Crystal Structures, volume 1, 1963; COD 9008729). The relaxed volume is 0.1% smaller."], "notes_on_the_results": {"notes": ["Relaxed SrSe: space group Fm-3m, 2 atoms in the primitive cell, 30.20 Å³ per atom, 4.58 g/cm³", "Neighbours: Sr has 6 Se at 3.11 Å [SrSe₆ octahedron]. Se has 6 Sr at 3.11 Å.", "Formation energy: −2.037 eV per atom, from fcc Sr (space group Fm-3m) and trigonal Se (space group P3_121).", "Magnetism: no moments survive from a start with parallel spins.", "Band gap (AM05): 2.14 eV, indirect, from Γ to X. The least direct gap is 2.72 eV, at X."]}, "run_times": {"this_calculation": ["VASP, AM05 single point, 2 runs (2 atoms): 11 s (7×7×7 k-mesh) and 17 s (4×4×4 k-mesh, spin-polarised, light settings) on 16 vCPUs.", "The learned potential PET-OMat, finite-difference Hessian to precondition DFT's relaxation (2 atoms): 10 s on 4 vCPUs (AMD EPYC).", "VASP, AM05 relaxation (2 atoms, 4×4×4 k-mesh, 2 steps): 21 s on 16 vCPUs (AMD EPYC).", "VASP, AM05 single point with band energies (2 atoms, 5×5×5 k-mesh, bands at 52 k-points): 15 s on 16 vCPUs (AMD EPYC).", "Together these used 18 vCPU-minutes."]}}